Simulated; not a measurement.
{"material": "amorphous SiO₂/largely crystalline HfO₂ with an oxide layer of 75% Pm and 25% Pb", "family": "dipole layers between amorphous silica and largely crystalline hafnia", "design": {"dopant": "Pm", "codopant": "Pb", "share": 25}, "added_cations_1e14_per_cm2": {"Pb": 1.81, "Pm": 5.44}, "method": "Learned potentials made this structure. NEP89 quenched the two films, and PET-MAD relaxed them, and then, with every mass set to 25 u, melted the middle of the stack at 5000 K, held it at 3200 K for 4.5 ps, cooled it to 1400 K in 9 ps and then to 100 K, and relaxed it. r²SCAN in our DFT code at 500 eV (PAW, Γ point, dipole correction) then relaxed it for up to 12 steps, towards 0.12 eV/Å. Atoms tagged 0 stayed where the potentials put them, and those tagged 2 moved as one body. The undoped stacks' and crystalline oxides' values were calculated beforehand in our DFT code, with the same PAW files. A threshold shift is the vacuum step of a blank, which is the same stack with a layer of HfO₂, less this stack's. The learned potential is poor for open 4f shells, so it melted La in place of Pm, and only the DFT relaxation tells the two apart. There Pm is trivalent, with its 4f electrons held in the core, so their levels are left out of the gap.", "check_against_measurements": "This method missed its check: for six elements, differences between mean shifts were 0.32 V off, where 0.25 was allowed and predicting no change gives 0.44. That supports a large change's direction, and not its size. The other quantities are unchecked. No measured shift was compared for Pb. No measured shift was compared for Pm.", "limits": "There is no silicon channel, gate metal or fixed charge, and the layer was put at the interface by hand. The potentials have no explicit long-range electrostatics. PET-MAD's energies favour large dipoles more than r²SCAN's do, so it probably exaggerates differences between layers. The slab's free faces can set its gap. The melt's height is fixed by an assumed volume for each oxide, which the added thickness mostly repeats.", "note": "This is one small glass. Its step scatters from glass to glass by 0.6 to 1.2 V, depending on the layer, so only the mean of many is a prediction. A state's shares are as our DFT code divides it among the atoms, and another division would give other shares.", "caution": "Some of these results are doubtful; see the notes after them.", "zero_of_the_shifts": "The blank only adds HfO₂ to HfO₂, which should shift nothing, yet its vacuum step lies 0.26 ± 0.05 V from that of the stack with no layer, for an unknown cause. So the zero of these shifts is unsure by about that much, and those from the blank were mostly more negative than the measured ones.", "threshold_shift_of_all_cells_V": {"mean": -0.621, "standard_error": 0.069, "cells": 128, "mean_from_the_stack_with_no_layer": -0.356}, "r2SCAN": {"vacuum_step_hafnia_less_silica_eV": -3.307, "slab_gap_eV": 2.315, "highest_filled_state_shares": {"O": 0.95, "Si": 0.03, "Hf": 0.0, "Pm": 0.0, "Pb": 0.02}, "lowest_empty_state_shares": {"O": 0.4, "Si": 0.0, "Hf": 0.6, "Pm": 0.0, "Pb": 0.0}, "threshold_shift_V": 2.205, "largest_force_left_eV_per_angstrom": 0.102, "dopants": {"Pb": {"effective_coordination_number": 3.75, "oxygen_bond_angstrom": 2.325, "share_of_its_oxygens_on_Si": 0.89, "share_of_its_oxygens_on_Hf": 0.22}, "Pm": {"effective_coordination_number": 5.01, "oxygen_bond_angstrom": 2.352, "share_of_its_oxygens_on_Si": 0.5, "share_of_its_oxygens_on_Hf": 0.56}}, "Si_O_Si_bridges": 40, "oxygens_on_one_Si": 16, "O_O_bonds": 0}, "structure_from_the_learned_potentials": {"cell_angstrom": [10.5, 10.5, 29.0], "elements": "O Si O Si O O Si Si O Si O Si O O O O Si O O O O Si Si O O O Si O O O O O Si O O O O Si O O O O Si O O Si Si Si O O O Si O O Si O O O O O O Si Si O O O O O Si Si Si Si O O O O O Hf O Hf O Hf O O O O Hf O O O Hf O O O Hf Hf O O O O O Hf O O O Hf O O O O O Hf Hf Hf Hf Hf Hf O O Hf O O O O Hf Hf O Hf O O Hf O Hf O O O O Hf Hf Hf O O O O O Pm O O Pm O O O Pm Pb O O O Pm Pb O Pm O Pm", "tags": "1100011110000011101010000110011010101000100101000000110010011111111111001212111211112212122112111112212212221221121221222122121222221111221212111111111111111111111", "positions_angstrom": [[7.228, 4.868, 13.232], [7.249, 6.133, 12.232], [5.775, 4.204, 5.3], [0.482, 7.724, 5.944], [7.397, 4.171, 7.31], [2.832, 3.527, 9.661], [6.196, 1.055, 10.157], [3.283, 7.058, 15.16], [5.904, 3.858, 16.448], [7.151, 4.893, 5.864], [1.87, 5.605, 8.179], [2.647, 4.184, 8.19], [4.549, 8.046, 6.202], [10.038, 4.964, 7.175], [6.807, 2.371, 9.383], [6.358, 5.93, 10.89], [5.976, 7.012, 9.683], [0.224, 9.252, 5.399], [7.486, 7.698, 9.506], [6.677, 8.81, 7.315], [6.477, 10.034, 13.877], [1.114, 0.074, 5.852], [10.056, 5.0, 5.544], [2.691, 8.866, 8.105], [0.391, 0.531, 7.22], [4.113, 2.986, 11.993], [2.71, 3.304, 11.226], [0.072, 7.45, 7.519], [1.223, 1.496, 5.071], [10.252, 6.03, 9.721], [3.642, 3.582, 14.542], [8.544, 4.627, 5.04], [6.83, 1.064, 13.337], [0.797, 4.043, 5.064], [0.911, 7.004, 11.927], [3.434, 2.932, 5.355], [7.096, 10.257, 9.693], [5.918, 7.465, 6.833], [4.088, 4.281, 7.454], [10.306, 6.548, 5.062], [2.421, 7.778, 19.275], [8.363, 1.619, 7.405], [0.286, 5.98, 8.2], [8.853, 6.329, 11.879], [2.669, 10.062, 5.905], [1.767, 5.893, 12.786], [9.507, 0.617, 8.028], [7.537, 9.067, 8.66], [5.611, 6.534, 8.125], [2.092, 7.518, 5.892], [8.942, 9.605, 8.132], [4.738, 3.371, 6.258], [8.905, 9.023, 13.691], [9.834, 1.13, 9.533], [7.131, 2.637, 7.795], [1.788, 3.089, 7.317], [3.118, 1.172, 13.715], [5.706, 2.26, 7.028], [6.842, 6.506, 5.896], [2.941, 6.704, 13.547], [5.574, 1.877, 13.982], [10.027, 7.031, 10.978], [7.389, 8.658, 14.096], [4.896, 8.003, 10.257], [7.223, 8.288, 15.682], [4.658, 0.79, 10.112], [6.879, 1.166, 11.717], [0.611, 2.097, 14.159], [4.13, 2.475, 13.522], [1.56, 1.302, 13.146], [1.808, 2.898, 5.68], [3.081, 8.616, 6.54], [4.008, 2.163, 17.428], [1.985, 9.011, 23.956], [10.132, 3.189, 19.456], [5.486, 9.008, 23.952], [1.562, 3.874, 16.664], [0.23, 6.687, 19.793], [0.246, 5.572, 18.162], [3.736, 2.611, 23.518], [1.824, 5.38, 20.304], [8.229, 3.768, 18.897], [5.108, 7.694, 19.533], [0.039, 9.379, 16.333], [3.738, 4.081, 22.128], [7.238, 4.079, 22.137], [4.098, 9.412, 19.268], [1.994, 6.568, 23.901], [9.068, 0.269, 20.207], [0.235, 4.084, 22.14], [7.235, 2.606, 23.523], [9.323, 4.225, 15.1], [5.484, 5.262, 20.316], [8.985, 6.567, 23.908], [0.294, 5.37, 15.93], [0.388, 1.345, 19.892], [7.335, 5.534, 18.251], [0.932, 10.343, 12.862], [10.23, 8.26, 18.72], [1.989, 3.759, 23.948], [7.24, 1.354, 21.937], [3.686, 6.246, 19.792], [3.744, 6.609, 21.942], [0.228, 1.358, 21.942], [8.943, 5.708, 20.263], [5.488, 5.198, 22.425], [0.233, 9.329, 22.143], [7.238, 6.607, 21.946], [6.818, 7.422, 13.193], [3.734, 9.329, 22.136], [8.984, 3.758, 23.956], [1.477, 3.988, 18.645], [4.002, 3.979, 16.459], [3.737, 7.86, 23.529], [1.21, 9.503, 18.059], [0.235, 7.862, 23.536], [8.986, 5.199, 22.432], [2.133, 2.51, 19.798], [5.487, 1.315, 23.888], [7.236, 7.859, 23.532], [3.734, 1.354, 21.937], [0.511, 0.86, 17.958], [7.238, 9.326, 22.138], [5.487, 6.565, 23.902], [7.018, 6.721, 19.772], [0.234, 2.611, 23.526], [7.656, 8.409, 18.901], [5.487, 10.443, 22.419], [0.238, 6.61, 21.951], [8.984, 9.01, 23.96], [1.984, 10.446, 22.425], [5.483, 3.757, 23.949], [8.74, 8.541, 17.105], [1.89, 10.307, 20.058], [6.971, 2.221, 19.192], [9.406, 6.851, 16.093], [1.984, 1.319, 23.893], [8.984, 10.446, 22.426], [7.292, 0.179, 19.126], [1.989, 5.2, 22.426], [3.084, 9.755, 17.558], [8.982, 1.316, 23.899], [0.695, 5.442, 13.903], [5.388, 0.116, 20.315], [5.565, 10.03, 17.979], [4.628, 0.032, 15.967], [2.173, 4.71, 11.817], [8.259, 1.545, 13.868], [4.512, 2.501, 19.645], [8.222, 0.033, 17.345], [3.628, 8.631, 15.116], [4.33, 6.042, 15.844], [7.19, 5.388, 15.625], [3.223, 9.429, 10.109], [3.482, 4.717, 18.464], [1.778, 6.896, 15.856], [9.805, 8.578, 10.762], [0.571, 8.461, 14.218], [9.406, 3.755, 12.979], [8.691, 3.227, 17.196], [9.644, 1.633, 15.956], [1.673, 2.128, 11.707], [9.384, 0.13, 11.381]]}, "structure_after_r2SCAN": {"cell_angstrom": [10.5, 10.5, 29.0], "elements": "O Si O Si O O Si Si O Si O Si O O O O Si O O O O Si Si O O O Si O O O O O Si O O O O Si O O O O Si O O Si Si Si O O O Si O O Si O O O O O O Si Si O O O O O Si Si Si Si O O O O O Hf O Hf O Hf O O O O Hf O O O Hf O O O Hf Hf O O O O O Hf O O O Hf O O O O O Hf Hf Hf Hf Hf Hf O O Hf O O O O Hf Hf O Hf O O Hf O Hf O O O O Hf Hf Hf O O O O O Pm O O Pm O O O Pm Pb O O O Pm Pb O Pm O Pm", "tags": "1100011110000011101010000110011010101000100101000000110010011111111111001212111211112212122112111112212212221221121221222122121222221111221212111111111111111111111", "positions_angstrom": [[7.08, 4.877, 13.153], [7.097, 6.126, 12.142], [5.775, 4.204, 5.3], [0.482, 7.724, 5.944], [7.397, 4.171, 7.31], [2.788, 3.471, 9.621], [6.114, 1.048, 10.081], [3.011, 7.299, 15.025], [5.669, 4.177, 16.291], [7.151, 4.893, 5.864], [1.87, 5.605, 8.179], [2.647, 4.184, 8.19], [4.549, 8.046, 6.202], [10.038, 4.964, 7.175], [6.786, 2.373, 9.38], [6.251, 5.889, 10.794], [5.937, 7.042, 9.652], [0.224, 9.252, 5.399], [7.471, 7.7, 9.515], [6.677, 8.81, 7.315], [6.136, 10.067, 13.789], [1.114, 0.074, 5.852], [10.056, 5.0, 5.544], [2.691, 8.866, 8.105], [0.391, 0.531, 7.22], [4.013, 2.957, 11.904], [2.624, 3.403, 11.181], [0.072, 7.45, 7.519], [1.223, 1.496, 5.071], [10.206, 6.071, 9.715], [3.478, 3.748, 14.366], [8.544, 4.627, 5.04], [6.61, 1.078, 13.279], [0.797, 4.043, 5.064], [0.748, 7.066, 11.949], [3.434, 2.932, 5.355], [7.086, 10.265, 9.695], [5.918, 7.465, 6.833], [4.088, 4.281, 7.454], [10.306, 6.548, 5.062], [2.196, 7.98, 18.879], [8.363, 1.619, 7.405], [0.286, 5.98, 8.2], [8.72, 6.352, 11.848], [2.669, 10.062, 5.905], [1.729, 5.966, 12.689], [9.507, 0.617, 8.028], [7.537, 9.067, 8.66], [5.611, 6.534, 8.125], [2.092, 7.518, 5.892], [8.942, 9.605, 8.132], [4.738, 3.371, 6.258], [8.53, 9.13, 13.511], [9.799, 1.135, 9.54], [7.131, 2.637, 7.795], [1.788, 3.089, 7.317], [2.889, 1.287, 13.715], [5.706, 2.26, 7.028], [6.842, 6.506, 5.896], [2.873, 6.809, 13.44], [5.366, 1.911, 13.952], [9.896, 7.077, 10.945], [7.044, 8.683, 13.938], [4.911, 8.089, 10.218], [6.908, 8.245, 15.505], [4.59, 0.77, 9.957], [6.714, 1.168, 11.672], [0.383, 2.221, 14.159], [3.952, 2.555, 13.452], [1.33, 1.454, 13.128], [1.808, 2.898, 5.68], [3.081, 8.616, 6.54], [3.808, 2.295, 17.2], [1.64, 9.218, 23.643], [9.765, 3.349, 19.118], [5.141, 9.216, 23.639], [1.394, 4.124, 16.48], [-0.14, 6.863, 19.485], [-0.093, 5.734, 17.882], [3.391, 2.819, 23.206], [1.489, 5.617, 20.003], [7.849, 3.884, 18.532], [4.832, 7.856, 19.23], [-0.309, 9.622, 16.0], [3.394, 4.288, 21.815], [6.893, 4.287, 21.824], [3.812, 9.562, 18.891], [1.649, 6.775, 23.588], [8.711, 0.443, 19.91], [-0.11, 4.291, 21.827], [6.89, 2.814, 23.21], [9.152, 4.442, 14.975], [5.197, 5.445, 20.014], [8.64, 6.774, 23.595], [0.128, 5.578, 15.701], [0.031, 1.495, 19.574], [7.156, 5.76, 17.911], [0.644, 10.525, 12.79], [9.946, 8.43, 18.38], [1.644, 3.967, 23.635], [6.895, 1.562, 21.624], [3.395, 6.43, 19.475], [3.399, 6.816, 21.629], [-0.117, 1.565, 21.629], [8.622, 5.909, 19.991], [5.143, 5.406, 22.112], [-0.112, 9.537, 21.83], [6.894, 6.815, 21.633], [6.563, 7.412, 13.047], [3.389, 9.536, 21.823], [8.639, 3.966, 23.643], [1.162, 4.162, 18.432], [3.778, 4.175, 16.287], [3.392, 8.068, 23.216], [0.915, 9.68, 17.701], [-0.11, 8.07, 23.223], [8.641, 5.407, 22.119], [1.777, 2.647, 19.533], [5.142, 1.523, 23.575], [6.891, 8.067, 23.22], [3.39, 1.562, 21.624], [0.178, 1.032, 17.647], [6.893, 9.534, 21.825], [5.142, 6.772, 23.589], [6.717, 6.891, 19.444], [-0.111, 2.819, 23.213], [7.382, 8.597, 18.65], [5.142, 10.65, 22.106], [-0.107, 6.817, 21.638], [8.639, 9.218, 23.647], [1.639, 10.654, 22.112], [5.138, 3.964, 23.636], [8.45, 8.695, 16.822], [1.487, 10.463, 19.769], [6.569, 2.379, 18.912], [9.2, 7.06, 15.748], [1.639, 1.527, 23.58], [8.639, 10.654, 22.113], [6.936, 0.341, 18.804], [1.644, 5.407, 22.113], [2.766, 10.052, 17.243], [8.637, 1.524, 23.586], [0.714, 5.308, 13.756], [5.018, 0.312, 19.984], [5.297, 10.11, 17.651], [4.34, 0.215, 15.706], [2.244, 4.907, 11.627], [8.038, 1.528, 13.825], [4.162, 2.662, 19.355], [7.886, 0.175, 17.037], [3.557, 8.795, 14.96], [3.802, 6.244, 15.937], [7.124, 5.524, 15.411], [3.183, 9.45, 10.092], [3.221, 4.754, 18.348], [1.412, 7.305, 15.525], [9.686, 8.636, 10.822], [0.151, 8.594, 13.925], [9.31, 3.842, 12.869], [8.245, 3.231, 16.878], [9.349, 1.663, 15.765], [1.495, 2.36, 11.757], [9.146, 0.172, 11.307]]}, "notes_on_the_results": {"known_limit": "Where our DFT code holds a lanthanide's 4f shell in the core, it uses pslibrary's PAW files with an added f projector. That projector was set by agreement with VASP, so a repeat in VASP isn't wholly independent. "}, "run_times": ["melt and quench of 2 cells with the learned potential PET-MAD, 64 runs (163 atoms): 2,333 to 4,987 s each on 4 vCPUs (AMD EPYC, Intel Xeon).", "r²SCAN relaxation in our DFT code, 128 runs (163 atoms): 156 to 1,598 s each on 16 vCPUs (AMD EPYC, Intel Xeon).", "HSE06 single point in our DFT code, 4 runs (163 atoms): 1,265 to 1,348 s each on 16 vCPUs (AMD EPYC, Intel Xeon)."]}